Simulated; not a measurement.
{"material": "Pm-3m HoHg(110) on Im-3m V(110)", "family": "joints between two conductors", "design": {"substrate": "V", "film": "HoHg", "fit": 1}, "method": "One abrupt interface between two stoichiometric slabs in vacuum, at 0 K, with the film strained to the substrate. Indices are on the axes of each space group's standard setting. Each crystal was relaxed beforehand in r²SCAN+rVV10 in VASP. The learned potential PET-MAD ranked its faces and endings, and with D3 chose the arrangement, and but for magnetic metals and some other magnets set the film's thinning and inner displacements and each slab's far face, which DFT holds as they are. r²SCAN+rVV10 in our DFT code (PAW, 480 eV, dipole correction) relaxed up to 6 Å on each side of the interface, and the same atoms of each slab alone, for up to three pairs of endings. The values are those of the pair with the highest work of separation less the cost of its two cuts, which is the potential's less what the bare slabs gain in DFT.", "check_against_measurements": {"summary": "The works were compared with published values for 30 pairs. The 6 pairs of solid elements, whose values rest on estimated surface energies, were 0.27 J/m² off (root mean square), but the 24 of a metal on a carbide, nitride or boride, mostly measured as liquid drops and then raised by 28% (the median by which the solid metals' calculated surface energies exceed their liquids' measured surface tensions), were 1.3 J/m² too high on average, and their differences hardly beat predicting none (1.15 against 1.26 J/m²). The work functions of 41 faces, nearly all of elements, were 0.31 eV off, and 0.11 eV too low on average. Works between other compounds, and the distance, are unchecked. About a fifth of the library was added after this comparison: most of its magnets, ordered alloys and semimetals, every crystal of over 24 atoms, and those with Pr, Nd or a noble gas.", "properties": {"work of separation": {"bar": "missed, with an error in a change of 1.18 J/m², against a bar of 0.45 and 1.44 for predicting no change", "least_change_taken_as_resolved": "1.45 J/m²"}, "contact potential": {"bar": "missed, with an error in a change of 0.41 eV, against a bar of 0.30 and 0.82 for predicting no change", "least_change_taken_as_resolved": "0.45 eV"}}}, "known_limit": "Where our DFT code holds a lanthanide's 4f shell in the core, it uses pslibrary's PAW files with an added f projector. That projector was set by agreement with VASP, so a repeat in VASP isn't wholly independent.", "warnings": ["V is taken to have no magnetic order, and so has no spin here, whether or not r²SCAN would give it a moment.", "The 4f electrons of Ho are held in the core, as for a trivalent atom, by pslibrary's PAW files with an added f projector that was set by agreement with VASP.", "Nothing tests how far the two crystals would react in time, or whether this interface could be grown. Other faces, endings or oxygen contents can give very different values."], "substrate": {"formula": "V", "space_group": "Im-3m", "lattice_lengths_A": [2.979, 2.979, 2.979], "face": "(110)", "cells_in_the_ending": 1, "outer_planes_before_relaxing": "V, V at 2.1 Å", "bare_work_function_eV": 4.98}, "film": {"formula": "HoHg", "space_group": "Pm-3m", "lattice_lengths_A": [3.66, 3.66, 3.66], "face": "(110)", "cells_in_the_ending": 1, "outer_planes_before_relaxing": "HoHg, HoHg at 2.6 Å", "on_the_relaxed_bare_face": "each element's outermost atom lies at a depth of 0.0 Å for Ho and 0.1 Å for Hg", "note": "The lattice lengths are the unstrained crystal's, and the bare levels the strained film's.", "bare_work_function_eV": 3.79}, "fit": "2 cells of HoHg(110) on 6 of V(110), with [1-10] along [1-1-1], in 37.6 Å² and 56 atoms; the film is strained by −0.3% and −0.3% in the plane and +0.4% along its normal", "values": {"work_of_separation_J_per_m2": 3.07, "shortest_distance_across_A": 2.73, "contact_potential_eV": -1.19}, "standard_errors": {}, "definitions": {"work_of_separation_J_per_m2": "The energy to part the interface into two relaxed slabs, with the film still strained.", "shortest_distance_across_A": "The shortest distance between an atom of the substrate and one of the film.", "contact_potential_eV": "The film's work function less the substrate's, on the bare faces that join."}, "search": ["the learned potential PET-MAD, with D3's dispersion, relaxed 32 placings, and has a work of separation of 3.32 J/m² for this one", "HoHg ends, before relaxing and in one cell of its face, in HoHg, HoHg at 2.6 Å", "the potential has no spin, and was given Y in place of Ho"], "other_endings": [], "bonding": "shortest distance across 2.73 Å (Ho–V, the film's atom first); contacts within 1.17 times their covalent radii and 0.7 Å of both atoms' shortest: Ho–V 18.6 per nm² at 2.73–3.41 Å, Hg–V 15.9 per nm² at 2.77–3.06 Å", "structure": {"cell_A": [[-5.16, 0.0, 0.0], [0.0, -7.297, 0.0], [0.0, 0.0, 38.4]], "symbols": "V V V V V V V V V V V V V V V V V V V V V V V V V V V V V V V V V V V V Ho Hg Ho Hg Ho Hg Ho Hg Ho Hg Ho Hg Ho Hg Ho Hg Ho Hg Ho Hg", "substrate_atoms": 36, "positions_from_the_learned_potential_A": [[-2.58, -3.66, 7.47], [-3.44, -4.87, 9.44], [-2.58, -3.65, 11.57], [-3.43, -4.86, 13.67], [-2.58, -3.66, 15.75], [-3.33, -4.81, 17.89], [-3.44, -1.23, 7.47], [-4.3, -2.44, 9.44], [-3.44, -1.22, 11.57], [-4.3, -2.43, 13.66], [-3.46, -1.2, 15.79], [-4.3, -2.43, 17.96], [-5.16, -3.66, 7.47], [-0.86, -4.87, 9.44], [-0.0, -3.65, 11.57], [-0.85, -4.87, 13.66], [-5.13, -3.66, 15.79], [-0.78, -4.84, 17.84], [-0.86, -1.23, 7.47], [-1.72, -2.44, 9.44], [-0.86, -1.22, 11.57], [-1.72, -2.43, 13.65], [-0.86, -1.19, 15.75], [-1.71, -2.42, 17.54], [-1.72, -6.09, 7.47], [-2.58, -0.01, 9.44], [-1.72, -6.08, 11.57], [-2.59, -7.29, 13.66], [-1.72, -6.08, 15.79], [-2.64, -0.02, 17.83], [-4.3, -6.09, 7.47], [-5.16, -0.01, 9.44], [-4.3, -6.08, 11.57], [-0.01, -7.29, 13.67], [-4.3, -6.08, 15.81], [-0.11, -0.04, 17.89], [-1.72, -6.09, 30.92], [-4.31, -0.61, 30.93], [-4.3, -6.09, 28.26], [-1.72, -0.61, 28.3], [-1.72, -6.09, 25.63], [-4.3, -0.62, 25.63], [-4.3, -6.1, 23.0], [-1.73, -0.66, 23.02], [-1.72, -6.09, 20.44], [-4.22, -0.62, 20.37], [-1.72, -2.44, 30.92], [-4.31, -4.26, 30.93], [-4.3, -2.44, 28.26], [-1.72, -4.26, 28.3], [-1.72, -2.44, 25.63], [-4.3, -4.27, 25.63], [-4.3, -2.45, 22.93], [-1.71, -4.22, 23.02], [-1.72, -2.45, 20.25], [-4.39, -4.28, 20.38]], "relaxed_positions_A": [[-2.58, -3.66, 7.47], [-3.44, -4.87, 9.44], [-2.58, -3.65, 11.57], [-3.44, -4.85, 13.67], [-2.58, -3.67, 15.71], [-3.32, -4.77, 17.85], [-3.44, -1.23, 7.47], [-4.3, -2.44, 9.44], [-3.44, -1.22, 11.57], [-4.3, -2.43, 13.64], [-3.48, -1.19, 15.78], [-4.3, -2.43, 17.96], [-5.16, -3.66, 7.47], [-0.86, -4.87, 9.44], [-0.0, -3.65, 11.57], [-0.86, -4.89, 13.65], [-5.12, -3.67, 15.78], [-0.8, -4.87, 17.81], [-0.86, -1.23, 7.47], [-1.72, -2.44, 9.44], [-0.86, -1.22, 11.57], [-1.72, -2.43, 13.62], [-0.86, -1.19, 15.71], [-1.72, -2.43, 17.46], [-1.72, -6.09, 7.47], [-2.58, -0.01, 9.44], [-1.72, -6.08, 11.57], [-2.58, -7.27, 13.65], [-1.72, -6.08, 15.75], [-2.63, 0.01, 17.8], [-4.3, -6.09, 7.47], [-5.16, -0.01, 9.44], [-4.3, -6.08, 11.57], [-0.0, -7.31, 13.67], [-4.3, -6.08, 15.78], [-0.12, -0.08, 17.85], [-1.72, -6.09, 30.8], [-4.31, -0.62, 30.81], [-4.3, -6.09, 28.15], [-1.72, -0.62, 28.18], [-1.72, -6.09, 25.51], [-4.3, -0.62, 25.51], [-4.3, -6.09, 22.94], [-1.74, -0.67, 22.94], [-1.72, -6.09, 20.41], [-4.21, -0.61, 20.35], [-1.72, -2.44, 30.8], [-4.31, -4.27, 30.81], [-4.3, -2.45, 28.15], [-1.72, -4.27, 28.18], [-1.72, -2.45, 25.51], [-4.3, -4.27, 25.51], [-4.3, -2.45, 22.84], [-1.7, -4.22, 22.94], [-1.72, -2.45, 20.18], [-4.39, -4.28, 20.35]], "largest_force_eV_per_A": 0.028}, "run_times": ["structure search with the learned potential PET-MAD and D3 (56 atoms): 94 s on 16 vCPUs (AMD EPYC).", "r²SCAN+rVV10 relaxation of a slab in our DFT code, 3 runs (20 to 56 atoms): 56 to 205 s each on 16 vCPUs (AMD EPYC, Intel Xeon).", "r²SCAN+rVV10 single point of a slab in our DFT code, 3 runs (20 to 56 atoms): 23 to 225 s each on 16 vCPUs (AMD EPYC)."]}